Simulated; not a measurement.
{"formula": "HgZnSe2", "space_group": "I-42d", "property": "point defect", "of": {"defect": "Zn vacancy"}, "method": {"name": "r²SCAN+rVV10 supercell at one k-point, searched from several starting structures in PBEsol, corrected for its size, and set against HSE06's band edges", "program": "VASP 6.6.1, with our DFT code for the band edges and the permittivity, and pydefect 0.10.1 for the correction"}, "caution": "Some of these results are doubtful; see the notes after them.", "structure": {"cell": {"a": 5.914, "c": 11.631}, "sites": [["Hg", "4a", 0, 0, 0], ["Zn", "4b", 0, 0, 0.5], ["Se", "8d", 0.2815, 0.25, 0.125]], "relaxed_in": "r²SCAN+rVV10", "starting_structure": "a calculated one from the Alexandria database"}, "values": {"host_band_gap_eV": 1.0, "stable_charges": [2, 0, -2], "transition_levels": [{"charges": "+2/0", "above_valence_band_eV": 0.13, "below_conduction_band_eV": 0.87}, {"charges": "0/-2", "above_valence_band_eV": 0.4, "below_conduction_band_eV": 0.6}], "formation_energy_with_fermi_level_at_valence_band_top_eV": {"+4": 1.75, "+3": 1.49, "+2": 1.17, "+1": 1.56, "0": 1.43, "-2": 2.23}, "formation_energy_with_fermi_level_in_mid_gap_eV": 1.23, "growth_for_these_energies": {"favours_the_defect": "most", "chemical_potentials_from_elements_at_0_K_eV": {"Zn": -1.66}, "in_equilibrium_with": ["the phases into which the crystal would decompose, in its place", "elemental Se", "solid ZnSe from the Materials Project"]}, "opposite_growth": {"chemical_potentials_from_elements_at_0_K_eV": {"Zn": -1.15}, "in_equilibrium_with": ["the phases into which the crystal would decompose, in its place", "elemental Hg", "solid HgSe from the Materials Project", "solid ZnSe from the Materials Project"], "adds_to_formation_energy_eV": 0.51}, "capture_of_a_carrier": {"charge_before": 2, "captures": "electron", "zero_phonon_line_eV": 0.62, "relaxation_energy_eV": 0.9, "mean_phonon_energy_meV": 13, "huang_rhys_factor": 69.0, "classical_barrier_to_nonradiative_capture_eV": 0.02, "emission_peak_if_radiative_eV": null, "emission_width_at_300_K_eV": null}}, "ground_state": {"method": "r²SCAN+rVV10", "program": "our DFT code", "energy_above_hull_meV_per_atom": 17, "magnetic_order": "none"}, "notes_on_the_results": {"notes": ["Charges from +4 to −2 were calculated, in a supercell of 48 atoms whose images lie 11.0 Å apart. There, at one mean-value k-point, away from Γ, VASP relaxed 27 defect structures with PBEsol, and then, with r²SCAN+rVV10, the best at each charge that the defect held. A relaxation stops, often at its first step in the second functional, once it is predicted to gain under 4 meV more in the first or 8 meV in the second, and that gain is counted. One that runs out of steps may have up to 50 meV left. The size correction (after Kumagai and Oba) uses a static permittivity of 14.5 to 17.3 by axis, from our DFT code's perturbation theory with r²SCAN. That functional gives this crystal a direct gap of only 0.48 eV, so the permittivity is a rough one, from a coarse k-mesh that avoids the points of high symmetry.", "Aligned by the mean electrostatic potential, HSE06's valence-band top lies 0.28 eV below r²SCAN+rVV10's, and its conduction-band bottom 0.29 eV above r²SCAN+rVV10's, whose gap is 0.44 eV with the supercell's settings. These values leave out spin–orbit coupling, which narrows the ground state's gap by 0.08 eV. Unless it is said below, a deep level stays put while those edges move, so its depth changes by that edge's shift.", "The level (+2/0) takes more than one electron at once (negative U), and there the charge +1 lies 0.26 eV higher. The level (0/−2) takes more than one electron at once (negative U), and there the charge −1 lies 0.32 eV higher by a hydrogen-like estimate.", "At a charge of −2, its 4 nearest Se (at first 2.44 Å away) move about 0.2 Å inwards. At a charge of 0, its 4 nearest Se (at first 2.44 Å away) move by 0.2 to 0.5 Å inwards, and two Se have formed a bond of 2.41 Å. At a charge of +2, one Se atom nearby moves 1.9 Å towards the site, and then has 2 Se at 2.40 Å.", "At a charge of +4 it or the atoms near it can rearrange, but the best such structure that was found misses being stable by 0.58 eV where it comes nearest: one Se atom nearby moves 2.3 Å, into the empty site, and then has 3 Se at 2.41 Å.", "These energies put the crystal 17 meV per atom above its competing phases of other formulas, which is within the functional's error, so it is taken as level with them, which narrows the chemical potentials' range or fixes them.", "At a charge of +2 the defect can capture an electron from the conduction-band bottom, which frees 0.62 eV. The atoms then move, by 13.2 amu^½ Å in mass-weighted distance, and give 0.90 eV to phonons, which is more than that, so it gives off no light. Of that relaxation, 0.09 eV is the correction for the cell's size, mostly for the ions' polarisation beyond it. The motion and its forces are only those within the cell. By the forces that set off that motion, the phonons' mean energy is 13 meV, and so the Huang–Rhys factor is 69. The two states' parabolas cross 0.02 eV up, which is the classical barrier to capture without light. Any error in HSE06's gap passes into these energies. This capture is at the level (+2/+1), 0.39 eV above the valence-band top and 0.62 eV below the conduction-band bottom. That isn't among the levels above, since the state at a charge of +1 misses being stable by 0.26 eV where it comes nearest. In that state, with one unpaired electron and 70% of the atoms' spin on two Se, one Se atom nearby moves 1.3 Å towards the site, and then has 1 Se at 2.37 Å and 1 Hg at 2.64 Å. Stiff modes rule the phonons' mean energy, so the Huang–Rhys factor is a lower bound. In our tests in GaN, this method's emission peaks were 0.15 to 0.9 eV too low.", "At a charge of 0 or above, the vacancy's holes can bond the anions around it in many ways. So further starting structures brought those anions together, or moved one towards the empty site. The most promising new structures, if any, were also relaxed in r²SCAN+rVV10, and count where it finds them clearly lower. A still lower one isn't ruled out. That near the valence-band top, and at so high a charge, (+2/0) may not lie in the gap at all, given the error of the correction for the cell's size.", "At a charge of +3, where it isn't stable, the last carriers may be the band's own, which only so small a cell holds near the defect. The level (+2/0) lies inside r²SCAN's own valence band, and would leave the gap if it moved with that edge to HSE06's. Only the nearest neighbours are listed, so longer bonds may be left out.", "The remaining notes are on the crystal's structure and ground state.", "Only estimates put some other structures of this formula higher, so one may still be lower. They rest partly on a stored DFT result in our DFT code's r²SCAN, shifted by a fit to the scale of our DFT code's r²SCAN+rVV10, and partly on a structure that a learned potential relaxed, and DFT didn't.", "In r²SCAN+rVV10, a gap as narrow as this crystal's is often half the real one, or less."], "on_the_method": {"known_error": "This sort of defect wasn't checked systematically, but donors' levels deeper than 0.1 eV were 0.4 eV from measured ones on average, and anion vacancies' 0.6 eV; formation energies were 0.5 eV off for Schottky and Frenkel pairs, nearly all in halides, and a like calculation of neutral oxygen vacancies was 0.8 eV off."}}, "run_times": {"this_property": ["Our DFT code, r²SCAN single point, 2 runs (8 atoms): 8 s (75 k-points) and 15 s (200 k-points) on 4 vCPUs (AMD EPYC).", "Our DFT code, r²SCAN single point with band energies, 2 runs (8 atoms, 147 k-points): 8 s (bands at 3 k-points) and 23 s (bands at 70 k-points) on 4 vCPUs (AMD EPYC).", "Our DFT code, HSE06 single point (8 atoms, 75 k-points): 44 s on 16 vCPUs (Intel Xeon).", "Our DFT code, r²SCAN single point with band energies (8 atoms, 5×5×5 k-mesh, bands at 4 k-points): 14 s on 4 vCPUs (Intel Xeon).", "Our DFT code, r²SCAN DFPT permittivity and Born charges with their ground state (8 atoms, 75 k-points): 23 min on 4 vCPUs (Intel Xeon).", "Our DFT code, r²SCAN DFPT Γ-point phonons with their ground state (8 atoms, 75 k-points): 12 min on 16 vCPUs (Intel Xeon).", "pydefect, finite-size charge corrections, 29 runs: 2 to 4 s each on 4 vCPUs, summing to 73 s.", "Its runs, timed or not, include those on the perfect crystal, and any on an element, but not those behind its hull of competing phases."]}}